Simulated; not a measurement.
{"step": "SiCl2I* → SiClI* + Cl*", "face": "NiSi(111)", "about": "Part of a network of reactions for the thermal atomic layer deposition of NiSi on itself. The slab was cut from the crystal at rev-vdW-DF2's lattice (a = 5.156, b = 3.364, c = 5.600 Å), and is 8.2 Å thick, with its lowest 57% of atoms held and Ni and Si outermost. In rev-vdW-DF2 it had the lowest surface energy, by only 1 to 3%, of 39 endings of 9 low-index faces that aren't polar, each in its smallest cell, at chemical potentials midway between those of the film's equilibria with its two neighbouring solids. In rev-vdW-DF2's tests of this slab with Cl, CO and an adatom, a finer k-mesh than the energies' moved an energy of adsorption by up to 0.01 eV (0.8%), a wider cell (where the site was the same) by 0.009 eV (0.7%), and more held layers by 0.03 eV (2.3%), where the percentages are of those energies' mean size.", "method": "Plane-wave PAW DFT in our DFT code. rev-vdW-DF2 made the structures and vibrations, from starts that learned potentials proposed, and r²SCAN+rVV10, optB88-vdW and RPBE are single points on those structures. optB88-vdW is close kin to rev-vdW-DF2, so their agreement shows little, and RPBE has no dispersion, so it binds large fragments too weakly. A star marks what is adsorbed. Each fragment is alone in its cell on a clean face, where a film that grows is crowded and rough. Energies are electronic, with no zero-point energy unless they say so. The slab is Ni42Si48, with its lowest 51 atoms held, in a cell of 1.16 nm² by 25 Å, with a dipole correction. Its k-mesh is 2×2 shifted for structures and 3×3 shifted for energies, which are extrapolated from a Gaussian smearing of 0.2 eV. Each energy had a search for lower electronic states. rev-vdW-DF2's also tested for a magnet, and the other methods have spin only where it found one. Wavenumbers are with the slab held still, so by the reduced mass the stretch of a bond to one of its atoms is too low, by up to about half where that atom is much the lighter. Reactants and products are each at their lowest found, and apart, from runs that aren't among those timed here. Atoms count as bonded within 1.22 times the sum of their covalent radii plus 0.1 Å, and hollows of different stacking aren't told apart.", "search": "The learned potential PET-MAD began 18 scans and 40 guesses with the bonds half made, and refined the lowest, which it also tried at 24 other places. Another learned potential climbed from 32 copies of the lowest tops. DFT tried 1 of the lowest paths, and a lower one may exist. Moves between sites and conformers are taken to be faster than the step. One calculator jumped between all these structures, which is the likely cause of any warning on its trajectory's energy.", "known_errors": ["Against 15 barriers of small molecules on Ru, Rh, Ir and NiAl, derived from measurements (three are those of functionals that match molecular beams, one of them RPBE), the mean absolute error was 0.41 eV (46% of the mean size) in rev-vdW-DF2, 0.50 (55%) in r²SCAN+rVV10, 0.35 (39%) in optB88-vdW and 0.16 (18%) in RPBE. On average rev-vdW-DF2 put the 7 from the gas 0.56 eV (77%) too low, the 5 splittings on the surface 0.29 eV (31%) too low and the 3 recombinations 0.28 eV (22%) too high. In rev-vdW-DF2, 29 differences between them of over 0.2 eV (0.87 on average) were 58% off, and 86% had the right sign. So rev-vdW-DF2 missed our pass mark (0.2 eV and 25%, with differences under 50% off and 85% right in sign). RPBE met it. Trends between faces are barely tested. No measured case had a halogen, a precursor or a large ligand, or was on Mo or a silicide.", "A random 162 steps were searched again on PET-MAD alone, about three times as hard and from another seed. In rev-vdW-DF2 its top was over 0.1 eV lower (about 14% of a typical barrier) in 24, and that much higher in 11. Only 10 of the lower ones were converged saddles that lead to the products, and those were at most 0.5 eV lower.", "As a test of the program alone, VASP made r²SCAN+rVV10 single points on the same structures for 1099 steps of smaller fragments without spin. Its barriers differed from our DFT code's by a mean 0.004 eV (0.6% of their mean size), and by at most 0.03."], "outcome": "The top is a saddle that was converged on DFT's forces, with a negative curvature along its mode. DFT relaxations from its two sides gave the structures before and after it. Those could stop at 0.05 eV/Å, so either may be a shelf and no true minimum.", "top_above_the_reactants_eV": {"rev-vdW-DF2": 0.21, "r²SCAN+rVV10": 0.24, "optB88-vdW": 0.19, "RPBE": 0.26, "range": "0.07 eV, 31% of their mean size (0.05 eV without RPBE)"}, "reaction_energy_eV": {"rev-vdW-DF2": -0.68, "r²SCAN+rVV10": -0.97, "optB88-vdW": -0.61, "RPBE": -0.61, "range": "0.36 eV, 50% of their mean size (0.36 eV without RPBE)", "signs": "agree"}, "rates": {"about": "By transition-state theory, at kT/h over the highest in free energy of the top and the two sides, with no tunnelling, diffusion or count of equivalent paths. Where two fragments meet, a constant is per site, and is to be multiplied by both coverages. The adsorbate's atoms vibrate harmonically on a rigid slab, with imaginary modes and those under 50 cm⁻¹ raised to that, which understates the entropy of what is loosely bound.", "°C": [200, 300, 400], "forward": {"rev-vdW-DF2_zero_point_change_to_the_top_eV": -0.01, "rev-vdW-DF2_prefactor_over_the_top_at_300_°C_per_s": "3.0e+12", "log10_rate_constant_per_s": {"rev-vdW-DF2": [10.4, 10.8, 11.0], "r²SCAN+rVV10": [10.0, 10.5, 10.8], "optB88-vdW": [10.5, 10.9, 11.1], "RPBE": [9.9, 10.3, 10.7], "range": [0.6, 0.6, 0.4], "range_without_RPBE": [0.5, 0.4, 0.3]}}, "backward": {"rev-vdW-DF2_zero_point_change_to_the_top_eV": -0.01, "rev-vdW-DF2_prefactor_over_the_top_at_300_°C_per_s": "3.1e+12", "log10_rate_constant_per_s": {"rev-vdW-DF2": [3.1, 4.7, 5.9], "r²SCAN+rVV10": [-0.4, 1.9, 3.4], "optB88-vdW": [4.0, 5.5, 6.5], "RPBE": [3.3, 4.9, 6.0], "range": [4.4, 3.6, 3.1], "range_without_RPBE": [4.4, 3.6, 3.1]}}}, "in_rev-vdW-DF2": {"apart": {"SiCl2I*": "Si to 1 Ni; I to 1 Si", "Cl*": "Cl to 1 Si", "SiClI*": "Si to 1 Ni and 3 Si; I to 1 Si"}, "along_the_path": {"before": {"eV_against_the_top_on_the_structures_mesh": -0.04, "parting_Cl1–Si2_Å": 2.38, "bonded": "Cl to 1 Si; Si to 1 Ni and 1 Si"}, "top": {"eV_against_the_top_on_the_structures_mesh": 0.0, "parting_Cl1–Si2_Å": 2.86, "bonded": "Cl to 1 Si; Si to 1 Ni"}, "after": {"eV_against_the_top_on_the_structures_mesh": -0.49, "parting_Cl1–Si2_Å": 4.1, "bonded": "Cl to 1 Si; Si to 1 Ni and 1 Si; I to 1 Si"}}, "at_the_top": {"bonds_to_the_slab_Å": {"Cl1–Si(s)": [2.17], "Si2–Ni(s)": [2.15]}, "own_bonds_Å": {"Si2–Cl3": 2.07, "Si2–I4": 2.48}, "bader_charge_e": -0.45, "bader_charges_e": {"Cl1": -0.71, "Si2": 1.38, "Cl3": -0.72, "I4": -0.4}, "work_function_eV": {"clean": 4.92, "with_it": 4.94}, "d_band_centre_of_the_bonded_atoms_when_clean_eV": -2.02, "largest_move_of_a_slab_atom_Å": 0.12, "wavenumbers_cm-1": "44i 19 28 62 67 90 109 137 177 281 380 529", "structure_Å": "Cl1 0.00 0.00 2.12; Si2 1.48 -2.44 1.94; Cl3 0.51 -3.51 3.42; I4 3.58 -1.61 2.97; Si(s) 0.55 -0.21 0.03; Ni(s) 1.17 -2.49 -0.19"}}, "notes_on_the_results": {"doubts": ["SiClI* moves an atom of the slab by 0.89 Å, so it doesn't simply lie on the face as that was cut."]}, "run_times": ["a search for a fragment's poses with the learned potential PET-MAD (94 atoms): 683 s on 16 vCPUs (Intel Xeon).", "a search for a step's saddles with the learned potential PET-MAD (94 atoms): 794 s on 16 vCPUs (AMD EPYC).", "rev-vdW-DF2 search for a saddle and its ends in our DFT code, with the learned potential PET-MAD choosing the steps (94 atoms): 296 s on 16 vCPUs (AMD EPYC).", "rev-vdW-DF2 relaxation of a slab in our DFT code (90 atoms): 40 s on 16 vCPUs (AMD EPYC).", "rev-vdW-DF2 single point on a slab in our DFT code, with a search for lower electronic states, 3 runs (90 to 94 atoms): 27 to 390 s each on 16 vCPUs (AMD EPYC, Intel Xeon).", "r²SCAN+rVV10 single point on a slab in our DFT code, with a search for lower electronic states, 2 runs (90 to 94 atoms): 126 to 153 s each on 16 vCPUs (AMD EPYC).", "optB88-vdW single point on a slab in our DFT code, with a search for lower electronic states, 2 runs (90 to 94 atoms): 44 to 84 s each on 16 vCPUs (AMD EPYC).", "RPBE single point on a slab in our DFT code, with a search for lower electronic states, 2 runs (90 to 94 atoms): 29 to 58 s each on 16 vCPUs (AMD EPYC, Intel Xeon).", "searches for saddles and their ends with a learned potential, and not DFT (94 atoms): 19 s on one shared H100.", "rev-vdW-DF2 force constants of an adsorbate by finite differences in our DFT code (94 atoms): 320 s on 16 vCPUs (AMD EPYC)."]}